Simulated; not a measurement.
{"formula": "Zr2SeS3", "space_group": "C2/m", "property": "point defect", "of": {"defect": "Al on Zr's site", "site": ["Zr", "4i", 0.2457, 0, 0.1206]}, "method": {"name": "HSE06 supercell at one k-point, with the atoms held where r²SCAN+rVV10 left them after a search in PBEsol, and corrected for its size", "program": "VASP 6.6.1, with our DFT code for the band gap and the permittivities, our DFT code for the step to the valence-band top, and pydefect 0.10.1 for the correction", "known_error": "Only two deep acceptors' levels were checked, which were 0.06 and 0.13 eV deeper than measured; it binds localised holes less deeply than our study in r²SCAN, by up to 2 eV in the widest gaps. Any check of this hybrid's levels against measurement, here or in the notes, used r²SCAN's step from the supercell's highest filled level to the valence-band top. None was repeated with the hybrid's own step, which is used here. That step is calculated in our DFT code, and is taken to be the same in VASP."}, "notes": ["Only the nearest neighbours are listed, so longer bonds may be left out."], "caution": "Some of these results are doubtful; see the notes after them.", "structure": {"cell": {"a": 16.075, "b": 3.707, "c": 12.832, "beta": 130.54}, "sites": [["Zr", "4i", 0.2457, 0, 0.1206], ["Zr", "4i", 0.2528, 0, 0.626], ["Se", "4i", 0.1209, 0, 0.6865], ["S", "4i", 0.1314, 0, 0.1949], ["S", "4i", 0.3677, 0, 0.0549], ["S", "4i", 0.3662, 0, 0.5518]], "relaxed_in": "r²SCAN+rVV10", "starting_structure": "a calculated one from the Alexandria database"}, "values": {"host_band_gap_eV": 1.34, "stable_charges": [0, -1], "further_charges_may_be_stable": true, "transition_levels": [{"charges": "0/-1", "above_valence_band_eV": 0.1, "below_conduction_band_eV": 1.24}]}, "ground_state": {"method": "r²SCAN+rVV10", "program": "our DFT code", "energy_above_hull_meV_per_atom": 10, "magnetic_order": "none"}, "notes_on_the_results": {"notes": ["Charges from +1 to −1 were calculated, in a supercell of 48 atoms whose images lie 9.8 Å apart. There, at one mean-value k-point, away from Γ, VASP relaxed ten defect structures with PBEsol, and then, with r²SCAN+rVV10, the best at each charge that the defect held. A relaxation stops, often at its first step in the second functional, once it is predicted to gain under 4 meV more in the first or 8 meV in the second, and that gain is counted. One that runs out of steps may have up to 50 meV left. The size correction (after Kumagai and Oba) uses a static permittivity of 5 to 46 by axis. Of two sites it is on the one that is lowest at a charge of −1, by 0.01 eV in PBEsol. Its other charges were started only there, and on another site its levels may differ.", "VASP then ran HSE06 on three of the defect's structures and on the perfect cell, with the atoms held. Those are the states that were stable in r²SCAN or might become so, and the hybrid hasn't tested any other charge. The valence-band top is the perfect cell's highest level, moved by HSE06's own step from its k-point to the true top, and the gap of 1.3 eV is HSE06's by our DFT code. The step from the perfect cell's highest filled level to the valence-band top is 0.12 eV, by two HSE06 runs in our DFT code on r²SCAN+rVV10's structures: the perfect supercell at its one k-point, and the crystal's own cell on a k-mesh. Having only one k-point shifts that level, usually downwards through the exact exchange, and counting the step from it cancels that error.", "As the Fermi level rises through the gap, the defect's charge goes from 0 to −1. (0/−1) lies 0.10 eV above the valence-band top and 1.24 eV below the conduction-band bottom. No positive state was found to be stable in the gap (but no starting structure put a second hole into the first one's distortion).", "Counting from the valence-band top, the study from r²SCAN+rVV10's energies, in the same gap, has (0/−1) at 0.18 eV. That study's energy at a charge of 0 isn't plain r²SCAN's, whose self-interaction tends to spread a carrier. The trapped hole's energy is taken from its orbital, as calculated in the same structure without that carrier.", "At a charge of −1, it has 4 S at 2.44 to 2.48 Å and 2 Se at 2.58 Å, where Zr had 4 S at 2.55 to 2.59 Å and 2 Se at 2.69 Å. At a charge of 0, with one unpaired electron and 40% of the atoms' spin on one Se, it has 4 S at 2.35 to 2.45 Å and 2 Se at 2.55 to 2.69 Å, where Zr had 4 S at 2.55 to 2.59 Å and 2 Se at 2.69 Å.", "The remaining notes are on the crystal's structure and ground state.", "At its size, the gap in r²SCAN+rVV10 is typically 20 to 40% too narrow, by our tests, and can be under half the real one."]}, "run_times": {"this_property": ["Our DFT code, r²SCAN single point, 2 runs (12 atoms): 14 s (36 k-points) and 24 s (135 k-points) on 4 vCPUs (AMD EPYC).", "Our DFT code, r²SCAN single point with band energies, 2 runs (12 atoms, 80 k-points): 9 s (bands at 69 k-points) and 15 s (bands at 157 k-points) on 16 vCPUs (AMD EPYC).", "Our DFT code, HSE06 single point with band energies (12 atoms, 60 k-points, bands at 4 k-points): 2.8 min on 16 vCPUs (AMD EPYC).", "Our DFT code, r²SCAN single point with band energies (12 atoms, 81 k-points, bands at 4 k-points): 12 s on 4 vCPUs (AMD EPYC).", "Our DFT code, r²SCAN DFPT Γ-point phonons, permittivity and Born charges with their ground state (12 atoms, 80 k-points, 320-point k-mesh for the density and further k-points of its own for the field's response): 2.5 min on 16 vCPUs (AMD EPYC).", "pydefect, finite-size charge corrections, 19 runs: 2 to 4 s each on 4 vCPUs (AMD EPYC), summing to 54 s.", "Our DFT code, HSE06 single point of the perfect supercell for the step to the valence-band top (48 atoms, 1 k-point): 22 s on 16 vCPUs (Intel Xeon).", "Our DFT code, HSE06 single point with band edges for the step to the valence-band top (12 atoms, 63 k-points): 23 s on 16 vCPUs (Intel Xeon).", "Its runs, timed or not, include those on the perfect crystal, and the semilocal search for the defect's structures."]}}